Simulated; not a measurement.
{"formula": "Mg10FeO11", "space_group": "P-1", "property": "relaxed structure and formation energy", "method": {"name": "r²SCAN+U (U = 2.5 eV on Fe)", "program": "dft", "known_error": "On oxides and halides with a U in our tests, it missed measured formation enthalpies by 0.03 eV per atom and volumes by 1% on average. Its competing phases and elements may have used one too. Put on one zero, their energies agreed within 0.13 meV per atom in nine of ten, but about one magnetic run in fifty ended in another state."}, "notes": ["A learned potential took the relaxation's first steps, and DFT finished it. No distortion of lower symmetry was looked for, except any that an order of spins or orbitals brings, so the crystal may be unstable against one.", "The hull is built from a list of measured and predicted phases of these elements, in the same method. Most of those were relaxed by a learned potential and then loosely by DFT, which in a few left the potential's cell as it was.", "The energies of the metals with a U, and of O₂, F₂ and Cl₂, each have a shift that is fitted to measured formation enthalpies.", "A label such as Mg1 counts that element's sites, in the structure's order.", "The formation energy is relative to hcp Mg, Fe's fitted energy and O₂'s fitted energy.", "Our list of phases has no other structure of this formula, so none was compared.", "The relaxed crystal is itself among the listed phases, one from the Materials Project.", "In our tests on oxides, the gap in r²SCAN with a U missed measured ones by 0.5 eV on average, and was about as often too wide as too narrow.", "r²SCAN+U can choose the wrong magnetic order, or give one to a crystal that really has none."], "caution": "Some of these results are doubtful; see the notes after them.", "values": {"formation_energy_eV_per_atom": -2.896, "energy_above_hull_meV_per_atom": 6, "band_gap_eV": 3.28, "density_g_per_cm3": 3.82, "volume_Å3_per_atom": 9.39, "magnetic_order": "ferromagnetic", "kind_of_order_is_decided_in_this_method": false, "net_moment_μB_per_formula_unit": 4.0, "dimensions_of_bonding": 3, "is_polar": false, "nearest_neighbours_Å": {"Mg–O": 2.07, "Fe–O": 2.1}, "neighbours": {"Mg1, Mg2, Mg3, Mg4 and Mg5": "6 O at 2.07 to 2.14 Å [MgO₆ octahedron]", "Fe": "6 O (2 at 2.10, 2 at 2.17 and 2 at 2.18 Å) [FeO₆ octahedron]", "O1, O4 and O5": "6 Mg at 2.09 to 2.13 Å", "O2": "1 Fe at 2.10 Å and 5 Mg at 2.10 to 2.14 Å", "O3 and O6": "5 Mg at 2.07 to 2.11 Å and 1 Fe at 2.17 to 2.18 Å"}, "shortest_distances_of_other_pairs_Å": {"Mg–Mg": 2.96, "Mg–Fe": 2.98}, "lowest_mixture_of_other_formulas": [{"formula": "MgO", "space_group": "Fm-3m", "share_of_atoms": 0.879, "formation_energy_eV_per_atom": -3.047, "structure_is_from": "the Materials Project"}, {"formula": "MgFe2O4", "space_group": "P4_122", "share_of_atoms": 0.106, "formation_energy_eV_per_atom": -2.111, "structure_is_from": "the Materials Project"}, {"formula": "Fe", "share_of_atoms": 0.015}], "energy_above_that_mixture_meV_per_atom": 6}, "structure": {"cell": {"a": 5.175, "b": 6.688, "c": 6.64, "alpha": 107.59, "beta": 104.72, "gamma": 97.42}, "sites": [["Mg", "2i", 0.0914, 0.8166, 0.3627], ["Mg", "2i", 0.1795, 0.6337, 0.7274], ["Mg", "2i", 0.2732, 0.4517, 0.0903], ["Mg", "2i", 0.3663, 0.2734, 0.4557], ["Mg", "2i", 0.4576, 0.0916, 0.8194], ["Fe", "1a", 0, 0, 0], ["O", "1f", 0.5, 0, 0.5], ["O", "2i", 0.0439, 0.9091, 0.6811], ["O", "2i", 0.1398, 0.7204, 0.0474], ["O", "2i", 0.2268, 0.544, 0.4089], ["O", "2i", 0.3167, 0.3613, 0.7717], ["O", "2i", 0.4219, 0.1867, 0.1406]], "relaxed_in": "r²SCAN+U (U = 2.5 eV on Fe)", "before_relaxation": {"source": "a calculated one from the Alexandria database", "space_group": "P-1", "cell": {"a": 5.218, "b": 6.76, "c": 6.764, "alpha": 107.47, "beta": 105.02, "gamma": 97.7}, "sites": [["Mg", "2i", 0.0912, 0.8179, 0.3615], ["Mg", "2i", 0.1794, 0.6363, 0.7272], ["Mg", "2i", 0.2732, 0.4541, 0.0908], ["Mg", "2i", 0.3633, 0.2735, 0.4564], ["Mg", "2i", 0.4531, 0.0912, 0.816], ["Fe", "1a", 0, 0, 0], ["O", "1f", 0.5, 0, 0.5], ["O", "2i", 0.0469, 0.9062, 0.6743], ["O", "2i", 0.141, 0.7215, 0.0469], ["O", "2i", 0.2284, 0.544, 0.409], ["O", "2i", 0.3176, 0.3636, 0.7733], ["O", "2i", 0.4107, 0.1816, 0.1366]]}}, "notes_on_the_results": {"notes": ["Another state ties with parallel spins, which are shown by convention.", "The lowest orders that were compared lie within 1 meV per magnetic atom of each other, so in this method the crystal would order only below about 10 K, if at all, unless other pairs of spins couple more strongly.", "Through their 6 O, Mg1 to Mg3 each share edges with 11 Mg and 1 Fe, and corners with 5 Mg (Mg–O–Mg 176 to 180°) and 1 Fe. Through its 6 O, Mg4 shares edges with 11 Mg and 1 Fe, and corners with 6 Mg (Mg–O–Mg 177 to 180°). Through its 6 O, Mg5 shares edges with 10 Mg and 2 Fe, and corners with 6 Mg (Mg–O–Mg 176 to 180°). Through its 6 O, Fe shares edges with 12 Mg, and corners with 6 Mg.", "The lowest calculated mixture of competing phases rests on the fitted energy of Fe, with which that metal's compounds are usually off by 0.1 eV for each of its atoms, and seldom by over 0.3. Alloys and other metal-rich compounds of Fe are left out in r²SCAN+U, and one of them might lower the mixture.", "The magnetic order is undecided, since the lowest states are too close to rank with confidence.", "Occupations of the d shells' natural orbitals, out of 1 for each spin, with U = 2.5 eV on Fe: Fe, majority 1.00 × 5 and minority 0.99, 0.14, 0.09, 0.04 × 2.", "The electrons with a U may settle in several states, and this is the lowest that a search found in this cell.", "Whether the band gap is direct is left open, since the calculated cell is nearly 11 copies of a smaller one, whose bands it folds together."]}, "run_times": {"relaxation_and_ground_state": ["The learned potential PET-OMat, first guess at the structure, which DFT may not use (22 atoms): 10 s on 4 vCPUs (AMD EPYC).", "r²SCAN+U single point, 20 runs (spin-polarised): from 8 s (22 atoms, 36 k-points, light settings) to 84 s (44 atoms, 105 k-points) on 16 vCPUs (AMD EPYC), summing to 7.8 min.", "r²SCAN+U single point (22 atoms, 48 k-points, light settings): 10 s on 4 vCPUs (AMD EPYC).", "r²SCAN+U search for the lowest filling of the orbitals, 2 runs (22 atoms, 12 k-points, spin-polarised, light settings): 45 to 68 s each on 4 vCPUs (AMD EPYC).", "r²SCAN+U relaxation (22 atoms, 48 k-points, spin-polarised, 9 steps): 52 s on 16 vCPUs (AMD EPYC).", "r²SCAN+U single point with band energies, 2 runs (22 atoms, 210 k-points, spin-polarised): 32 s (bands at 21 k-points) and 41 s (bands at 151 k-points) on 16 vCPUs (AMD EPYC).", "Together these used 2.8 vCPU-hours."]}}